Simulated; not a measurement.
{"formula": "NbS3", "space_group": "P-1", "property": "point defect", "of": {"defect": "S vacancy", "site": ["S", "2i", 0.3779, 0.3764, 0.1857]}, "method": {"name": "HSE06 supercell at one k-point, with the atoms held where r²SCAN+rVV10 left them after a search in PBEsol, and corrected for its size", "program": "VASP 6.6.1, with our DFT code for the band gap and the permittivities, and pydefect 0.10.1 for the correction", "known_error": "Seven anion vacancies' levels were 0.5 eV from measured ones on average."}, "caution": "Some of these results are doubtful; see the notes after them.", "values": {"host_band_gap_eV": 1.09, "stable_charges": [2, 1, 0], "transition_levels": [{"charges": "+2/+1", "above_valence_band_eV": 0.21, "below_conduction_band_eV": 0.88}, {"charges": "+1/0", "above_valence_band_eV": 0.22, "below_conduction_band_eV": 0.88}]}, "structure": {"cell": {"a": 4.995, "b": 6.755, "c": 9.184, "alpha": 90.07, "beta": 97.19, "gamma": 90.02}, "sites": [["Nb", "2i", 0.2137, 0.0973, 0.3447], ["Nb", "2i", 0.2166, 0.6492, 0.3537], ["S", "2i", 0.0244, 0.6229, 0.8127], ["S", "2i", 0.0352, 0.133, 0.837], ["S", "2i", 0.26, 0.3661, 0.544], ["S", "2i", 0.2651, 0.8856, 0.5633], ["S", "2i", 0.3661, 0.8678, 0.1564], ["S", "2i", 0.3779, 0.3764, 0.1857]], "relaxed_in": "r²SCAN+rVV10", "starting_structure": "a calculated one from the Materials Project"}, "ground_state": {"method": "r²SCAN+rVV10", "program": "our DFT code", "energy_above_hull_meV_per_atom": 21, "magnetic_order": "none"}, "notes_on_the_results": {"notes": ["Charges from +2 to −2 were calculated, in a supercell of 64 atoms whose images lie 11.4 Å apart. There, at one mean-value k-point, away from Γ, VASP relaxed nine defect structures with PBEsol, and then, with r²SCAN+rVV10, the best at each charge that the defect held. A relaxation stops, often at its first step in the second functional, once it is predicted to gain under 4 meV more in the first or 8 meV in the second, and that gain is counted. One that runs out of steps may have up to 50 meV left. The size correction (after Kumagai and Oba) uses a static permittivity of 6.5 to 13.2 by axis. Of three sites it is on the one that is lowest at a charge of 0, by 0.13 and 2.24 eV in PBEsol. Its other charges were started only there, and on another site its levels may differ. Of the six sites that S has, only three were calculated.", "VASP then ran HSE06 on three of the defect's structures and on the perfect cell, with the atoms held. Those are the states that were stable in r²SCAN or might become so, and the hybrid hasn't tested any other charge. The valence-band top is the perfect cell's highest level, moved by r²SCAN's step from its k-point to the true top, and the gap of 1.1 eV is HSE06's by our DFT code.", "As the Fermi level rises through the gap, the defect's charge goes from +2 to +1, then 0. (+2/+1) lies 0.21 eV above the valence-band top and 0.88 eV below the conduction-band bottom. (+1/0) lies 0.22 eV above the valence-band top and 0.88 eV below the conduction-band bottom. No negative state was found to be stable in the gap.", "Counting from the valence-band top, the study from r²SCAN+rVV10's energies, in the same gap, has (+2/+1) at 0.30 eV; (+1/0) at 0.38 eV.", "At a charge of 0, its nearest S (at first 2.01 Å away) moves about 0.65 Å inwards. At a charge of +1, with one unpaired electron and 87% of the atoms' spin on four Nb, its nearest S (at first 2.01 Å away) moves about 0.55 Å inwards. At a charge of +2, its nearest S (at first 2.01 Å away) moves about 0.5 Å inwards.", "That near the valence-band top, and at so high a charge, (+2/+1) may not lie in the gap at all, given the error of the correction for the cell's size.", "The charge +1 is stable by only 0.01 eV, which is within this method's error, so it may not be stable at all.", "The remaining notes are on the crystal's structure and ground state.", "The crystal lies 21 meV per atom above another structure of this formula, one from the Materials Project in space group P2_1/m.", "In r²SCAN+rVV10, a gap as narrow as this crystal's is often half the real one, or less."]}, "run_times": {"this_property": ["Our DFT code, r²SCAN single point, 2 runs (16 atoms): 10 s (36 k-points) and 17 s (128 k-points) on 4 vCPUs.", "Our DFT code, r²SCAN single point with band energies, 2 runs (16 atoms, 84 k-points): 8 s (bands at 76 k-points) and 23 s (bands at 230 k-points) on 16 vCPUs.", "Our DFT code, r²SCAN single point with band energies, 3 runs (16 atoms): from 12 s (84 k-points, bands at 30 k-points) to 19 s (84 k-points, bands at 15 k-points) on 4 vCPUs, summing to 49 s.", "Our DFT code, HSE06 single point with band energies (16 atoms, 64 k-points, bands at 5 k-points): 87 s on 32 vCPUs (AMD EPYC).", "Our DFT code, r²SCAN DFPT Γ-point phonons, permittivity and Born charges with their ground state (16 atoms, 128 k-points, further k-points of its own for the field's response): 3.3 min on 16 vCPUs (AMD EPYC).", "pydefect, finite-size charge corrections, 10 runs: 2 to 3 s each on 4 vCPUs (AMD EPYC), summing to 23 s.", "Its runs, timed or not, include those on the perfect crystal, and the semilocal search for the defect's structures."]}}